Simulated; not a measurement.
{"formula": "C10H14ClN3O2", "space_group": "Cc", "property": "refractive index and optical absorption", "method": {"name": "r²SCAN+rVV10 by independent particles, moved to HSE06's gap, without excitons, local fields, phonons or spin–orbit coupling", "program": "dft", "known_error": "In our tests on three crystals of molecules or rare-gas atoms the refractive index was 6 to 9% too high, partly because their relaxed cells are denser than the measured ones."}, "notes": ["Local fields, which are strong in a molecule or a molecular ion, would lower the index most along its bonds, and can halve the birefringence, though they hardly changed a carbonate's.", "The onsets rest on HSE06's gap, which is too narrow in such crystals, and leave out excitons, which lower a real edge and so take back much of that error, or reverse it. In our two tests, that gap lay 0.3 and 0.4 eV above the measured edge of absorption.", "Coordinates of k are in the reciprocal axes of the conventional cell.", "The remaining notes are on the crystal's structure and ground state.", "In a crystal of molecules, the gap in r²SCAN+rVV10 was typically 35 to 45% narrower than by G₀W₀ in our tests."], "values": {"refractive_index_at_long_wavelengths": 1.81, "electronic_permittivity": 3.27, "refractive_index_at_589_nm": 1.88, "refractive_index_at_589_nm_by_polarisation": {"at 37° from c": 1.56, "along b": 1.88, "at 19° from a": 2.15}, "birefringence_at_long_wavelengths": 0.483, "birefringence_at_589_nm": 0.588, "abbe_number": 14, "onset_of_direct_absorption_at_1_per_μm_eV": 3.55, "onset_above_band_gap_eV": 0.04, "onset_of_direct_absorption_at_10_per_μm_eV": 3.69, "direct_absorption_at_589_nm_per_μm": 0, "efficiency_of_an_ideal_solar_cell_0.5_μm_thick_by_direct_absorption_percent": 1.1}, "structure": {"cell": {"a": 9.402, "b": 15.494, "c": 7.883, "beta": 107.87}, "sites": [["C", "4a", 0, 0.0009, 0], ["C", "4a", 0.0037, 0.0896, 0.4935], ["C", "4a", 0.0606, 0.4943, 0.2], ["C", "4a", 0.2814, 0.4941, 0.095], ["C", "4a", 0.3407, 0.0819, 0.8049], ["C", "4a", 0.3467, 0.0079, 0.2987], ["C", "4a", 0.3903, 0.4571, 0.5494], ["C", "4a", 0.3949, 0.3652, 0.0371], ["C", "4a", 0.4481, 0.1285, 0.7574], ["C", "4a", 0.4577, 0.0475, 0.2458], ["H", "4a", 0.0835, 0.0397, 0.9661], ["H", "4a", 0.0901, 0.1236, 0.456], ["H", "4a", 0.1517, 0.2582, 0.7285], ["H", "4a", 0.1713, 0.3999, 0.6414], ["H", "4a", 0.1951, 0.259, 0.5463], ["H", "4a", 0.2029, 0.3745, 0.1192], ["H", "4a", 0.215, 0.2196, 0.2611], ["H", "4a", 0.2566, 0.1152, 0.8483], ["H", "4a", 0.267, 0.048, 0.337], ["H", "4a", 0.3692, 0.2298, 0.4094], ["H", "4a", 0.3868, 0.3873, 0.5544], ["H", "4a", 0.3868, 0.2956, 0.0359], ["H", "4a", 0.4493, 0.1986, 0.7601], ["H", "4a", 0.4663, 0.1171, 0.2401], ["O", "4a", 0.1535, 0.2926, 0.6258], ["O", "4a", 0.2651, 0.2126, 0.3889], ["N", "4a", 0.0566, 0.4084, 0.2059], ["N", "4a", 0.173, 0.467, 0.6466], ["N", "4a", 0.2877, 0.4071, 0.086], ["Cl", "4a", 0.0977, 0.2219, 0.975]], "relaxed_in": "r²SCAN+rVV10", "starting_structure": "a measured one from the Crystallography Open Database"}, "ground_state": {"method": "r²SCAN+rVV10", "program": "dft", "energy_above_hull_meV_per_atom": 156, "magnetic_order": "none"}, "notes_on_the_results": {"notes": ["Every transition is moved up by 0.69 eV, which makes the least direct gap 3.55 eV, as in HSE06. The band gap in HSE06 is 3.51 eV, and without phonons nothing is absorbed between the two.", "The transition across r²SCAN+rVV10's least direct gap, at the zone-boundary point k = (0, 1, 0), is weak: its Kane energy 2|p|²/m is 0.14 eV, as a mean over polarisations. The first transition at that point whose mean Kane energy is 1 eV or more lies 0.62 eV higher.", "Some polarisation reaches 1 per μm at 3.55 eV, and at 3.71 eV all of them do, a spread of 0.16 eV. The first polarisation lies along b and the last at 37° from c, 90° apart.", "Up to 11 eV, the mean ε₂, smoothed by 0.1 eV, has peaks of 3.2 at 3.8 eV, 2.6 at 4.6 eV, 2.2 at 6.4 eV and 1.6 at 7.5 eV.", "The remaining notes are on the crystal's structure and ground state.", "Its volume ends 7% smaller than in the measured structure from which it began. The calculation leaves out thermal and zero-point expansion."]}, "run_times": {"this_property": ["HSE06 single point with band energies (60 atoms, 3×3×3 k-mesh, bands at 5 k-points): 59 s on 32 vCPUs (Intel Xeon).", "r²SCAN+rVV10 single point with independent-particle optics (60 atoms, 30 k-points, 226 bands, k·p interpolation between the k-points): 39 s on 16 vCPUs (AMD EPYC).", "r²SCAN+rVV10 single point with independent-particle optics (60 atoms, 30 k-points, 1 k-point for the optics, 82 empty bands): 37 s on 16 vCPUs (AMD EPYC).", "Together these used 52 vCPU-minutes."]}}